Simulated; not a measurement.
{"material": "amorphous Si₇₈P₁₂La₁₀ oxide", "nominal_atomic_percent": {"La": 3.32, "O": 66.78, "P": 3.99, "Si": 25.91}, "how_its_cells_were_made": "The learned potential PET-MAD-S 1.6 cooled 6 melts of about 100 atoms (starting temperature 3700 to 4500 K) at 81 to 98 K/ps, with its pressure corrected to DFT's, to 45% of their starting temperature, and then to 300 K in a few ps. VASP, in r²SCAN+rVV10 without spin, then relaxed each glass's atoms and volume at 0 K. Springs kept the hot anions from pairing. So fast a quench leaves more disorder than a real glass has, and the composition may really crystallise or unmix.", "cell": "Number 1 of 6. One cell's values scatter about the glass's.", "atoms_in_the_cell": {"La": 4, "O": 68, "P": 4, "Si": 26}, "structure": {"method": "A learned potential's quench, last relaxed in r²SCAN+rVV10 by our DFT code.", "cubic_cell_side_angstrom": 11.565, "positions_angstrom": {"La": [[10.23, 4.49, 7.47], [2.47, 8.21, 9.98], [1.0, 4.68, 11.25], [3.47, 1.13, 4.26]], "O": [[7.71, 7.55, 6.48], [10.28, 8.2, 10.28], [3.73, 8.63, 3.53], [0.71, 9.68, 3.49], [3.0, 9.4, 0.96], [9.72, 7.25, 1.06], [7.97, 1.18, 6.41], [5.66, 6.63, 7.83], [2.17, 2.24, 6.97], [9.21, 1.52, 4.25], [5.58, 5.11, 0.54], [1.92, 1.29, 9.7], [7.98, 4.09, 0.97], [0.22, 5.55, 3.01], [1.26, 4.09, 8.47], [10.53, 5.11, 5.37], [7.37, 8.24, 9.01], [7.36, 6.48, 1.92], [2.52, 11.33, 7.57], [4.46, 1.86, 9.83], [2.76, 5.66, 3.96], [3.39, 0.32, 0.01], [6.17, 3.75, 9.24], [3.74, 11.36, 2.55], [7.85, 11.43, 2.72], [9.44, 6.71, 3.58], [2.38, 4.6, 6.29], [1.35, 0.47, 5.23], [3.16, 5.99, 11.04], [5.65, 1.99, 7.4], [3.97, 10.24, 5.6], [8.26, 10.05, 4.92], [10.65, 9.04, 5.48], [5.99, 9.81, 3.74], [3.44, 8.91, 8.0], [8.75, 3.63, 9.49], [8.2, 8.83, 2.59], [9.59, 4.15, 3.01], [9.21, 1.92, 1.68], [5.27, 8.07, 5.63], [6.91, 3.23, 5.32], [0.3, 0.5, 7.93], [6.22, 5.74, 5.27], [10.09, 11.54, 5.98], [2.62, 2.99, 11.52], [7.81, 4.76, 7.53], [11.15, 9.4, 1.05], [10.2, 2.38, 6.41], [0.67, 7.19, 11.49], [2.16, 3.03, 4.06], [3.77, 3.74, 8.15], [10.85, 5.74, 9.6], [10.46, 11.37, 2.69], [9.72, 7.24, 8.07], [1.32, 10.21, 9.85], [4.46, 3.83, 4.86], [5.63, 0.93, 5.02], [1.97, 7.34, 2.21], [8.96, 9.67, 7.41], [7.36, 5.77, 9.77], [0.94, 7.38, 4.69], [4.49, 7.31, 1.35], [1.28, 11.33, 1.53], [10.69, 3.86, 0.59], [1.57, 9.41, 6.11], [0.59, 7.65, 8.61], [6.24, 4.36, 2.99], [5.29, 7.24, 10.42]], "P": [[7.59, 4.4, 8.99], [10.85, 7.21, 9.2], [2.35, 3.68, 7.53], [9.37, 1.33, 5.77]], "Si": [[4.78, 9.2, 4.61], [1.45, 6.48, 3.47], [2.88, 4.25, 4.71], [7.55, 10.02, 3.46], [9.48, 10.03, 5.93], [8.42, 8.2, 7.78], [0.59, 8.93, 4.93], [1.43, 11.51, 9.01], [3.33, 8.19, 2.04], [9.43, 3.53, 1.5], [6.81, 4.99, 1.6], [6.37, 6.98, 9.26], [10.34, 5.35, 3.81], [10.91, 8.01, 0.27], [5.99, 4.32, 4.58], [4.6, 6.31, 0.07], [9.18, 0.77, 2.77], [6.47, 1.81, 6.0], [8.69, 7.32, 2.3], [6.21, 6.95, 6.31], [5.03, 2.77, 8.66], [1.36, 0.81, 6.73], [2.87, 11.03, 1.27], [0.11, 10.44, 2.19], [2.94, 9.83, 6.83], [3.11, 1.7, 10.76]]}}, "density": {"method": "The volume that VASP's r²SCAN+rVV10 gave after the learned potential's quench.", "known_error": "It was 4% from the measured density (root mean square) in 45 oxide glasses and dense films.", "g_per_cm3": 2.68}, "thermal_conductivity": {"method": "Calculated by the harmonic theory of Allen and Feldman, in r²SCAN+rVV10 without spin, by our plane-wave PAW DFT code. That relaxed the cell's atoms again at its volume, to 0.003 eV/Å, and found its force constants by perturbation theory, at 500 eV and Γ. They were interpolated to 4×4×4 wavevectors, with the long-ranged forces of the Born charges. A mode's diffusivity sums its couplings to the others by the heat flux, and we gave that sum's delta function a Gaussian's standard deviation of 1.4 meV, which is four spacings of the lower half of the modes. The modes have Bose–Einstein statistics, and the structure is frozen at every temperature. Anharmonicity, the long free paths of sound waves, any electrons' heat and a film's interfaces are left out.", "known_error": "It usually reads low, and it failed its check on films. For about 55 bulk oxide glasses at room temperature, it gave a median 0.8 of the measured value, and 0.65 to 1.1 for eight in ten. About a quarter of those were measured as diffusivities, which we multiplied by our own heat capacities. For 19 oxide and nitride films the median was 0.8 too, but that range was 0.5 to 1.6, and it predicted the changes between one laboratory's films no better than assuming none. In–Zn and In–Ga–Zn oxides read 0.45 to 0.75, and no oxide of Hf or Zr could be checked. Other temperatures are nearly unchecked, and the cold values can be much lower still, as Si₃N₄'s was at 100 K.", "at_300_k_w_per_m_k": 0.694, "along_x_y_and_z_at_300_k_w_per_m_k": [0.704, 0.716, 0.661], "by_temperature_w_per_m_k": {"100 K": 0.35, "150 K": 0.48, "200 K": 0.573, "250 K": 0.642, "300 K": 0.694, "400 K": 0.767, "500 K": 0.814, "600 K": 0.845}}, "dielectric_response": {"method": "Perturbation theory in r²SCAN+rVV10 by our DFT code, on a shifted 2×2×2 mesh, with the ions' part from the harmonic modes at Γ. One soft mode can dominate that part in a cell.", "known_error": "These weren't themselves checked against measurements. In 356 oxide cells both constants were a median 2% above those of a method in VASP, whose static constant erred by about 25% against measured oxides. That one was 1.6 to 1.8 times too high for five of nine films with much La or Zr, and only 0.4 to 0.6 of the four highest measured constants, those of Nb₂O₅, SrTa₂O₆, LaLuO₃ and a bismuth borate.", "electronic_dielectric_constant": 2.32, "static_dielectric_constant": 5.13, "mean_born_charges_e": {"La": 3.78, "O": -1.67, "P": 3.44, "Si": 3.26}}, "run_times": ["r²SCAN+rVV10 relaxation, perturbation theory with a field and Allen–Feldman sums in our DFT code (102 atoms): 471 s on 16 vCPUs (AMD EPYC)."]}